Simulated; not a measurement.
{"formula": "Mg8Zn2Sn", "space_group": "C2/m", "property": "Mössbauer parameters", "of": {"nucleus": "119Sn"}, "method": {"name": "r²SCAN", "program": "dft", "known_error": "In our tests its isomer shifts missed 27 measured ones by 0.12 mm/s on average, and its splittings were typically a quarter off, and too large for tin(II)."}, "notes": ["The parameters are for atoms at rest. Velocities are for the γ ray of 23.87 keV. The splitting has the sign of eQVzz, for the excited level's tabulated quadrupole moment Q of −132 mb (Stone, IAEA, INDC(NDS)-0833, 2021).", "The isomer shift is against CaSnO₃ or SnO₂, from the density at the nucleus by a straight line that is fitted to the measured shifts of 27 sites. How well it ranks similar crystals hasn't been tested.", "Spin–orbit coupling is left out, which can move the gradients at and beside Sn. In our tests it moved some heavy elements' by next to nothing, and Bi's in Bi₂Se₃ by over half."], "structure": {"cell": {"a": 15.866, "b": 4.542, "c": 6.979, "beta": 113.72}, "sites": [["Mg", "4i", 0.1004, 0, 0.4681], ["Mg", "4i", 0.1767, 0, 0.9353], ["Mg", "4i", 0.3147, 0, 0.7251], ["Mg", "4i", 0.4709, 0, 0.251], ["Zn", "4i", 0.3128, 0, 0.3259], ["Sn", "2a", 0, 0, 0]], "relaxed_in": "r²SCAN", "starting_structure": "a calculated one from the Alexandria database"}, "values": {"sites": {"Sn": {"isomer_shift_mm_per_s": 2.08, "quadrupole_splitting_mm_per_s": -0.34, "Vzz_1e21_V_per_m2": 4.05, "asymmetry": 0.04, "Vzz_axis": "at 48° to its shortest bond (to Mg)"}}}, "ground_state": {"method": "r²SCAN", "program": "dft", "energy_above_hull_meV_per_atom": 55, "magnetic_order": "none"}, "notes_on_the_results": {"notes": ["At Sn, a coarser mesh of k-points changes the quadrupole splitting by 0.03 mm/s.", "By Löwdin's projections, Sn's valence shell holds 1.82 s and 4.35 p electrons, of which the p orbital along the axis of Vzz holds 1.43 electrons, and the two across it 1.46 each on average. These counts move charge from anions to cations, so they compare only between sites with like neighbours, and to about 0.03 electron. In our tests an imbalance of under 0.2 electron followed the gradient poorly. In a few test crystals an s electron was worth about +3.6 mm/s of shift, and a p electron −0.4."]}, "run_times": {"this_property": ["r²SCAN single point with electric field gradients, 2 runs (11 atoms): 11 s (432 k-points) and 20 s (972 k-points) on 16 vCPUs (AMD EPYC).", "r²SCAN single point (11 atoms, 384 k-points): 14 s on 16 vCPUs (AMD EPYC).", "Together these used 12 vCPU-minutes."]}}